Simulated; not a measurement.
{"formula": "KUVO6", "space_group": "P2_1/c", "property": "band gap", "method": {"name": "HSE06, without phonons or spin–orbit coupling, but for the values that name the coupling", "program": "dft", "known_error": ""}, "notes": ["The change that spin–orbit coupling makes to the gap is from HSE06 made self-consistent with it.", "HSE06's band edges weren't searched for again with the coupling, so its gap with that may really be narrower.", "Coordinates of k are in the reciprocal axes of the conventional cell."], "caution": "The crystal's structure or ground state is in some doubt; see the notes after the results.", "values": {"band_gap_eV": 3.88, "gap_type": "direct", "valence_top_at": "Γ", "conduction_bottom_at": "Γ", "least_direct_gap_eV": 3.88, "band_gap_with_spin_orbit_eV": 3.61, "least_direct_gap_with_spin_orbit_eV": 3.61}, "structure": {"cell": {"a": 6.705, "b": 8.347, "c": 10.482, "beta": 102.4}, "sites": [["K", "4e", 0.0354, 0.2103, 0.3414], ["U", "4e", 0.4862, 0.0217, 0.1805], ["V", "4e", 0.3805, 0.6464, 0.9477], ["O", "4e", 0.1426, 0.6276, 0.9488], ["O", "4e", 0.2195, 0.074, 0.135], ["O", "4e", 0.2466, 0.0306, 0.7722], ["O", "4e", 0.4014, 0.7088, 0.7845], ["O", "4e", 0.4588, 0.0617, 0.3951], ["O", "4e", 0.4572, 0.6561, 0.5058]], "relaxed_in": "r²SCAN", "starting_structure": "a calculated one from the Materials Project"}, "ground_state": {"method": "r²SCAN", "program": "dft", "energy_above_hull_meV_per_atom": 0, "band_gap_eV": 2.38, "band_gap_with_spin_orbit_eV": 2.01, "magnetic_order": "none"}, "notes_on_the_results": {"notes": ["The conduction bands are as low at the zone-boundary point k = (0.5, 0, 0), to within 0.01 eV.", "A uranyl group also absorbs light from about 2.5 eV (Skrodzki et al., 2018, Sci. Rep. 8, 11629), by an excitation within the group, which a band gap leaves out.", "The remaining notes are on the crystal's structure and ground state.", "The ground state's band edges weren't searched for again with spin–orbit coupling, so its gap with that may be too wide."]}, "run_times": {"this_property": ["HSE06 single point with band energies (36 atoms, 24 k-points, bands at 4 k-points): 4.7 min on 32 vCPUs (AMD EPYC).", "HSE06 single point with band energies (36 atoms, 12 k-points, bands at 1 k-point): 3.8 min on 16 vCPUs (AMD EPYC).", "HSE06+SOC single point with band energies (36 atoms, 12 k-points, bands at 1 k-point): 83 min on 8 vCPUs (AMD EPYC).", "Together these used 15 vCPU-hours."]}}